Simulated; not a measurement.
{"formula": "ZrAuGa", "space_group": "P-6m2", "property": "electron–phonon coupling and superconductivity", "method": {"name": "Harmonic phonons and their coupling to the electrons by linear response in PBEsol, with spin–orbit coupling, and then the isotropic Eliashberg equations, with an assumed μ* of 0.13, the conventional value (arXiv:cond-mat/9604124), which we take at the phonons' root mean square energy", "program": "dft", "known_error": "In our tests on 11 heavy superconductors it gave 0.4 to 3.4 times the measured transition temperatures, and typically 0.8 times."}, "notes": ["The mesh of phonons stands for a supercell 13 Å wide. The electrons' smearing of 0.4 eV, with which the phonons were calculated, can hide a weak charge-density wave. For the sums over the Fermi surface, the phonons and their coupling were interpolated onto a much denser mesh.", "A transition temperature of zero means that none was found down to 0.1 K.", "It's in PBEsol since the DFT code's linear response in r²SCAN doesn't take spin–orbit coupling."], "caution": "Some of these results are doubtful; see the notes after them.", "values": {"electron_phonon_coupling_lambda": 0.29, "lambda_by_the_element_that_moves": {"Zr": 0.09, "Au": 0.13, "Ga": 0.07}, "three_lowest_branches_share_of_lambda_percent": 31, "most_strongly_coupled_share_of_the_zone_that_gives_half_of_lambda_percent": 22, "superconducting_temperature_K": 0.0, "superconducting_temperature_at_other_mu_star_K": {"0.10": 0, "0.16": 0}, "superconducting_temperature_anisotropic_K": 0.0, "sommerfeld_coefficient_with_phonon_enhancement_mJ_per_K2_per_mol_of_formula_units": 3.4, "states_of_both_spins_at_fermi_level_per_eV_per_atom": 0.37, "plasma_energy_eV": 2.5, "root_mean_square_fermi_speed_1e6_m_per_s": 0.33, "coupling_weighted_logarithmic_mean_phonon_energy_meV": 12, "coupling_weighted_root_mean_square_phonon_energy_meV": 14, "lambda_times_mean_square_phonon_energy_meV2": 62, "phonon_energy_below_which_half_of_lambda_lies_meV": 12, "highest_phonon_energy_meV": 31}, "structure": {"cell": {"a": 4.344, "c": 6.795}, "sites": [["Zr", "1a", 0, 0, 0], ["Zr", "1b", 0, 0, 0.5], ["Au", "2h", "1/3", "2/3", 0.2119], ["Ga", "2i", "2/3", "1/3", 0.2888]], "relaxed_in": "r²SCAN", "starting_structure": "a calculated one from the Materials Project"}, "ground_state": {"method": "r²SCAN", "program": "dft", "energy_above_hull_meV_per_atom": 0, "magnetic_order": "none"}, "notes_on_the_results": {"notes": ["The values aren't for the structure given, but for the one to which it relaxes again in PBEsol without spin–orbit coupling, where its volume is 2.4% smaller.", "With an eighth of the points on the mesh for the Fermi surface, λ comes out 3% higher. The full mesh's density of states is within 3% of the converged one. The phonons' own mesh wasn't refined. At q = (0.5, 0, 0) and q = (0.5, 0, 0.5) in the reciprocal axes of the cell that is given, where a distortion would double the primitive cell, the phonons are merely interpolated, so an instability there could be missed.", "The remaining notes are on the crystal's structure and ground state.", "Learned potentials relaxed some other structures of this formula and put them higher, and DFT didn't calculate them, so one may still be lower."]}, "run_times": {"this_property": ["PBEsol single point, 2 runs (6 atoms): 6 s (108 k-points) and 16 s (1,152 k-points) on 4 vCPUs (AMD EPYC).", "PBEsol relaxation (6 atoms, 486 k-points, 6 steps): 21 s on 4 vCPUs (AMD EPYC).", "PBEsol+SOC DFPT electron–phonon coupling with its ground state, Boltzmann resistivity and Eliashberg equations (6 atoms, 486 k-points, 18-point q-mesh, 9,216-point fine k- and q-mesh): 84 min on 60 vCPUs (Intel Xeon).", "Together these used 84 vCPU-hours."]}}